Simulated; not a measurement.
{"formula": "BaMnAgAs2", "space_group": "I-4m2", "property": "relaxed structure and formation energy", "method": {"name": "r²SCAN", "program": "dft", "known_error": "On magnetic metals in our tests, it missed measured formation enthalpies by 0.08 eV per atom and volumes by 2% on average. Its competing phases and elements may have used any of our builds. Put on one zero, their energies agreed within 0.13 meV per atom in nine of ten, but about one magnetic run in fifty ended in another state."}, "notes": ["A learned potential took the relaxation's first steps, and DFT finished it. No distortion of lower symmetry was looked for, except any that an order of spins or orbitals brings, so the crystal may be unstable against one.", "The hull is built from a list of measured and predicted phases of these elements, in the same method. Most of those were relaxed by a learned potential and then loosely by DFT, which in a few left the potential's cell as it was.", "In our tests the cohesive energies of 22 transition metals missed by 0.4 eV per atom on average, and a compound carries its elements' errors in proportion.", "The states at the Fermi level are averaged over about 0.1 eV.", "Our list of phases has no other structure of this formula, so none was compared.", "r²SCAN can give a metal moments that are too large, or that the real one lacks, and can choose the wrong order."], "structure": {"cell": {"a": 4.28, "c": 13.004}, "sites": [["Ba", "2a", 0, 0, 0], ["Mn", "2c", 0, 0.5, 0.25], ["Ag", "2d", 0, 0.5, 0.75], ["As", "4e", 0, 0, 0.3655]], "relaxed_in": "r²SCAN", "before_relaxation": {"source": "a calculated one from the Open Quantum Materials Database", "space_group": "I-4m2", "cell": {"a": 4.308, "c": 12.778}, "sites": [["Ba", "2a", 0, 0, 0], ["Mn", "2c", 0, 0.5, 0.25], ["Ag", "2d", 0, 0.5, 0.75], ["As", "4e", 0, 0, 0.3668]]}}, "values": {"formation_energy_eV_per_atom": -0.734, "energy_above_hull_meV_per_atom": 60, "cohesive_energy_eV_per_atom": 3.51, "band_gap_eV": 0.0, "states_at_fermi_level_per_eV_per_atom": 0.26, "unenhanced_sommerfeld_coefficient_mJ_per_K2_per_mol_of_atoms": 0.61, "density_g_per_cm3": 6.27, "volume_Å3_per_atom": 23.82, "magnetic_order": "ferromagnetic", "kind_of_order_is_decided_in_this_method": true, "net_moment_μB_per_formula_unit": 4.0, "dimensions_of_bonding": 3, "is_polar": false, "nearest_neighbours_Å": {"Ag–As": 2.61, "Mn–As": 2.61, "Ba–As": 3.5}, "neighbours": {"Ba": "8 As at 3.50 Å [BaAs₈ cube]", "Mn": "4 As at 2.61 Å and 4 Ag at 3.03 Å [MnAs₄ tetrahedron]", "Ag": "4 As at 2.61 Å and 4 Mn at 3.03 Å [AgAs₄ tetrahedron]", "As": "2 Mn at 2.61 Å, 2 Ag at 2.61 Å and 4 Ba at 3.50 Å"}, "shortest_distances_of_other_pairs_Å": {"Ba–Mn": 3.89, "Ba–Ag": 3.89}, "lowest_mixture_of_other_formulas": [{"formula": "BaMn2As2", "space_group": "I4/mmm", "share_of_atoms": 0.5, "formation_energy_eV_per_atom": -0.992, "structure_is_from": "the Materials Project"}, {"formula": "BaAs3", "space_group": "C2/m", "share_of_atoms": 0.2, "formation_energy_eV_per_atom": -0.78, "structure_is_from": "the Materials Project"}, {"formula": "BaAgAs", "space_group": "P6_3/mmc", "share_of_atoms": 0.15, "formation_energy_eV_per_atom": -0.946, "structure_is_from": "the Materials Project"}, {"formula": "Ag", "share_of_atoms": 0.15}], "energy_above_that_mixture_meV_per_atom": 60}, "notes_on_the_results": {"notes": ["Through its 8 As, Ba shares faces with 4 Ba, edges with 4 Ba, 4 Mn and 4 Ag, and corners with 8 Mn and 8 Ag. Through its 4 As, Mn shares edges with 4 Ba and 4 Ag, and corners with 8 Ba and 4 Mn (Mn–As–Mn 110°). Through its 4 As, Ag shares edges with 4 Ba and 4 Mn, and corners with 8 Ba and 4 Ag (Ag–As–Ag 110°).", "The formation energy is relative to bcc Ba, antiferromagnetic δ-Mn (lower in r²SCAN than its usual form), fcc Ag and black As (not its usual form)."]}, "run_times": {"relaxation_and_ground_state": ["The learned potential PET-OMat, first guess at the structure, which DFT may not use (5 atoms): 10 s on 4 vCPUs (AMD EPYC).", "r²SCAN single point, 7 runs (spin-polarised): from 9 s (5 atoms, 72 k-points) to 43 s (10 atoms, 200 k-points, light settings) on 4 vCPUs (AMD EPYC), summing to 2.8 min.", "r²SCAN single point, 3 runs (spin-polarised): from 12 s (10 atoms, 384 k-points) to 22 s (20 atoms, 98 k-points, light settings) on 16 vCPUs (AMD EPYC), summing to 56 s.", "r²SCAN relaxation (5 atoms, 288 k-points, spin-polarised, 5 steps): 23 s on 4 vCPUs (AMD EPYC).", "r²SCAN relaxation (10 atoms, 144 k-points, spin-polarised, 5 steps): 15 s on 16 vCPUs (AMD EPYC).", "r²SCAN single point with band energies (5 atoms, 800 k-points, bands at 172 k-points, spin-polarised): 23 s on 16 vCPUs (AMD EPYC).", "r²SCAN single point with band energies, 2 runs (5 atoms, 800 k-points, spin-polarised): 36 s (bands at 26 k-points) and 38 s (bands at 17 k-points) on 4 vCPUs (AMD EPYC).", "Together these used 44 vCPU-minutes."]}}